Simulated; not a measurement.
{"series": "A molecule breaks one of a surface atom's bonds (the proton's relay: none; the surface: Si(111), with one Br on each top Si atom; the site: 1; the bond: to Br; the atom's end groups: Br; the atom's bonds to the solid: 3)", "what_changes": "the etchant", "about": "These values are gathered from the members' own records, and the series may have further members that aren't given here. A pair of members is compared in the methods that have both. The methods disagree on it if two put it in opposite orders, each by more than any stated margin, and it's otherwise too close to tell if one is within that margin. Signs are counted likewise. A percentage is null where the mean size is within the margin. Agreement between methods doesn't show that they're right.", "quantities": [{"quantity": "the barrier from the lowest earlier minimum on the surface to the saddle, in eV", "methods_and_checks": ["Plane-wave PAW DFT on slabs in VASP 6.6.1, with no zero-point terms. A learned potential proposed the structures, r²SCAN+rVV10 converged them, and any other method is a single point on those. Where 17 saddles from the same search were set against experiments, mostly for small molecules on silicon and metals, r²SCAN+rVV10's energy from the gas was off by 0.38 eV on average (70% of their mean size), and too low in 16. Against seven measured activation energies of eliminations from silanes, halodisilanes and germanes in the gas, r²SCAN+rVV10 with zero-point terms was off by 0.18 eV on average (8%), and missed our mark on the changes between like reactions (0.28 eV off, or about 100% of their mean size). On those molecules ωB97M-V (7%) and CCSD(T) (5%) met our marks. The highest step of one atom's removal didn't predict the measured activation energies of eight whole etches of Si and SiO₂, and missed our mark. Three of those, all by halogens or their atoms, had a stage for which no path to a stable product was found, and the other five were off by 0.8 eV on average (about 80%). These checks, and any counts of repeated searches, are from calculations in our DFT code, another code. The quickest 26 of 28 steps that were searched afresh in both codes had the same sort of outcome, though in one a search found only a part of the path. Their r²SCAN+rVV10 barriers and other energies differed by a mean 0.018 eV (under 2%), and by at most 0.05 eV but for two reaction energies (0.13 and 0.28 eV), whose searches probably found different products. The other 2 weren't compared. RPBE has no dispersion term, so can put a state that dispersion binds, as it does a large adsorbed molecule, far too high. The methods' agreement is therefore also counted without it. A value “on a cluster” is a hybrid's on the slab, corrected to the named method on a cluster that is cut from it, and so isn't independent of that hybrid's."], "members": [{"member": "HF", "note": "Its own record lists a doubt.", "r²SCAN+rVV10": 1.7, "CCSD(T) on a cluster": 2.04, "HSE06-D3(BJ)": 1.89, "rev-vdW-DF2": 1.59, "RPBE": 2.01, "ωB97M-V on a cluster": 1.89}, {"member": "H₂O", "note": "Its own record lists a doubt.", "r²SCAN+rVV10": 1.6, "CCSD(T) on a cluster": 1.81, "HSE06-D3(BJ)": 1.68, "rev-vdW-DF2": 1.5, "RPBE": 2.07, "ωB97M-V on a cluster": 1.7}, {"member": "MeOH", "r²SCAN+rVV10": 2.61, "CCSD(T) on a cluster": 2.61, "HSE06-D3(BJ)": 2.6, "rev-vdW-DF2": 2.42, "RPBE": 3.38, "ωB97M-V on a cluster": 2.55}, {"member": "NH₃", "r²SCAN+rVV10": 1.49, "CCSD(T) on a cluster": 1.55, "HSE06-D3(BJ)": 1.45, "rev-vdW-DF2": 1.4, "RPBE": 2.12, "ωB97M-V on a cluster": 1.47}], "agreement": {"margin": 0.03, "all methods but CCSD(T) on a cluster and RPBE and ωB97M-V on a cluster": {"on_each_member's_sign": {"agree": 4, "disagree": 0}, "on_each_pair's_order": {"agree": 6, "disagree": 0}}, "all methods": {"on_each_member's_sign": {"agree": 4, "disagree": 0}, "on_each_pair's_order": {"agree": 3, "disagree": 3}}, "HSE06-D3(BJ) against r²SCAN+rVV10": {"on_each_member's_sign": {"agree": 4, "disagree": 0}, "on_each_pair's_order": {"agree": 6, "disagree": 0}, "mean_difference": 0.055, "mean_absolute_difference_as_percent_of_the_mean_size": 4.3, "mean_absolute_difference_in_changes_between_members_as_percent_of_their_mean_size": 22.5}, "rev-vdW-DF2 against r²SCAN+rVV10": {"on_each_member's_sign": {"agree": 4, "disagree": 0}, "on_each_pair's_order": {"agree": 6, "disagree": 0}, "mean_difference": -0.122, "mean_absolute_difference_as_percent_of_the_mean_size": 6.6, "mean_absolute_difference_in_changes_between_members_as_percent_of_their_mean_size": 9.0}, "CCSD(T) on a cluster against r²SCAN+rVV10": {"on_each_member's_sign": {"agree": 4, "disagree": 0}, "on_each_pair's_order": {"agree": 6, "disagree": 0}, "mean_difference": 0.153, "mean_absolute_difference_as_percent_of_the_mean_size": 8.2, "mean_absolute_difference_in_changes_between_members_as_percent_of_their_mean_size": 33.8}, "RPBE against r²SCAN+rVV10": {"on_each_member's_sign": {"agree": 4, "disagree": 0}, "on_each_pair's_order": {"agree": 3, "disagree": 3}, "mean_difference": 0.545, "mean_absolute_difference_as_percent_of_the_mean_size": 29.5, "mean_absolute_difference_in_changes_between_members_as_percent_of_their_mean_size": 44.5}, "ωB97M-V on a cluster against r²SCAN+rVV10": {"on_each_member's_sign": {"agree": 4, "disagree": 0}, "on_each_pair's_order": {"agree": 6, "disagree": 0}, "mean_difference": 0.0525, "mean_absolute_difference_as_percent_of_the_mean_size": 5.0, "mean_absolute_difference_in_changes_between_members_as_percent_of_their_mean_size": 25.1}}}, {"quantity": "the largest rise on the whole way from the reactants to the products, any desorption included, in eV", "methods_and_checks": ["Plane-wave PAW DFT on slabs in VASP 6.6.1, with no zero-point terms. A learned potential proposed the structures, r²SCAN+rVV10 converged them, and any other method is a single point on those. Where 17 saddles from the same search were set against experiments, mostly for small molecules on silicon and metals, r²SCAN+rVV10's energy from the gas was off by 0.38 eV on average (70% of their mean size), and too low in 16. Against seven measured activation energies of eliminations from silanes, halodisilanes and germanes in the gas, r²SCAN+rVV10 with zero-point terms was off by 0.18 eV on average (8%), and missed our mark on the changes between like reactions (0.28 eV off, or about 100% of their mean size). On those molecules ωB97M-V (7%) and CCSD(T) (5%) met our marks. The highest step of one atom's removal didn't predict the measured activation energies of eight whole etches of Si and SiO₂, and missed our mark. Three of those, all by halogens or their atoms, had a stage for which no path to a stable product was found, and the other five were off by 0.8 eV on average (about 80%). These checks, and any counts of repeated searches, are from calculations in our DFT code, another code. The quickest 26 of 28 steps that were searched afresh in both codes had the same sort of outcome, though in one a search found only a part of the path. Their r²SCAN+rVV10 barriers and other energies differed by a mean 0.018 eV (under 2%), and by at most 0.05 eV but for two reaction energies (0.13 and 0.28 eV), whose searches probably found different products. The other 2 weren't compared. RPBE has no dispersion term, so can put a state that dispersion binds, as it does a large adsorbed molecule, far too high. The methods' agreement is therefore also counted without it. A value “on a cluster” is a hybrid's on the slab, corrected to the named method on a cluster that is cut from it, and so isn't independent of that hybrid's."], "members": [{"member": "HF", "note": "Its own record lists a doubt.", "r²SCAN+rVV10": 1.7, "CCSD(T) on a cluster": 2.04, "HSE06-D3(BJ)": 1.89, "rev-vdW-DF2": 1.59, "RPBE": 2.01, "ωB97M-V on a cluster": 1.89}, {"member": "H₂O", "note": "Its own record lists a doubt.", "r²SCAN+rVV10": 1.6, "CCSD(T) on a cluster": 1.81, "HSE06-D3(BJ)": 1.68, "rev-vdW-DF2": 1.5, "RPBE": 2.07, "ωB97M-V on a cluster": 1.7}, {"member": "MeOH", "r²SCAN+rVV10": 2.61, "CCSD(T) on a cluster": 2.61, "HSE06-D3(BJ)": 2.6, "rev-vdW-DF2": 2.42, "RPBE": 3.47, "ωB97M-V on a cluster": 2.55}, {"member": "NH₃", "r²SCAN+rVV10": 1.49, "CCSD(T) on a cluster": 1.55, "HSE06-D3(BJ)": 1.45, "rev-vdW-DF2": 1.4, "RPBE": 2.16, "ωB97M-V on a cluster": 1.47}], "agreement": {"margin": 0.03, "all methods but CCSD(T) on a cluster and RPBE and ωB97M-V on a cluster": {"on_each_member's_sign": {"agree": 4, "disagree": 0}, "on_each_pair's_order": {"agree": 6, "disagree": 0}}, "all methods": {"on_each_member's_sign": {"agree": 4, "disagree": 0}, "on_each_pair's_order": {"agree": 3, "disagree": 3}}, "HSE06-D3(BJ) against r²SCAN+rVV10": {"on_each_member's_sign": {"agree": 4, "disagree": 0}, "on_each_pair's_order": {"agree": 6, "disagree": 0}, "mean_difference": 0.055, "mean_absolute_difference_as_percent_of_the_mean_size": 4.3, "mean_absolute_difference_in_changes_between_members_as_percent_of_their_mean_size": 22.5}, "rev-vdW-DF2 against r²SCAN+rVV10": {"on_each_member's_sign": {"agree": 4, "disagree": 0}, "on_each_pair's_order": {"agree": 6, "disagree": 0}, "mean_difference": -0.122, "mean_absolute_difference_as_percent_of_the_mean_size": 6.6, "mean_absolute_difference_in_changes_between_members_as_percent_of_their_mean_size": 9.0}, "CCSD(T) on a cluster against r²SCAN+rVV10": {"on_each_member's_sign": {"agree": 4, "disagree": 0}, "on_each_pair's_order": {"agree": 6, "disagree": 0}, "mean_difference": 0.153, "mean_absolute_difference_as_percent_of_the_mean_size": 8.2, "mean_absolute_difference_in_changes_between_members_as_percent_of_their_mean_size": 33.8}, "RPBE against r²SCAN+rVV10": {"on_each_member's_sign": {"agree": 4, "disagree": 0}, "on_each_pair's_order": {"agree": 3, "disagree": 3}, "mean_difference": 0.578, "mean_absolute_difference_as_percent_of_the_mean_size": 31.2, "mean_absolute_difference_in_changes_between_members_as_percent_of_their_mean_size": 53.5}, "ωB97M-V on a cluster against r²SCAN+rVV10": {"on_each_member's_sign": {"agree": 4, "disagree": 0}, "on_each_pair's_order": {"agree": 6, "disagree": 0}, "mean_difference": 0.0525, "mean_absolute_difference_as_percent_of_the_mean_size": 5.0, "mean_absolute_difference_in_changes_between_members_as_percent_of_their_mean_size": 25.1}}}, {"quantity": "the saddle's energy from the gas, in eV", "methods_and_checks": ["Plane-wave PAW DFT on slabs in VASP 6.6.1, with no zero-point terms. A learned potential proposed the structures, r²SCAN+rVV10 converged them, and any other method is a single point on those. Where 17 saddles from the same search were set against experiments, mostly for small molecules on silicon and metals, r²SCAN+rVV10's energy from the gas was off by 0.38 eV on average (70% of their mean size), and too low in 16. Against seven measured activation energies of eliminations from silanes, halodisilanes and germanes in the gas, r²SCAN+rVV10 with zero-point terms was off by 0.18 eV on average (8%), and missed our mark on the changes between like reactions (0.28 eV off, or about 100% of their mean size). On those molecules ωB97M-V (7%) and CCSD(T) (5%) met our marks. The highest step of one atom's removal didn't predict the measured activation energies of eight whole etches of Si and SiO₂, and missed our mark. Three of those, all by halogens or their atoms, had a stage for which no path to a stable product was found, and the other five were off by 0.8 eV on average (about 80%). These checks, and any counts of repeated searches, are from calculations in our DFT code, another code. The quickest 26 of 28 steps that were searched afresh in both codes had the same sort of outcome, though in one a search found only a part of the path. Their r²SCAN+rVV10 barriers and other energies differed by a mean 0.018 eV (under 2%), and by at most 0.05 eV but for two reaction energies (0.13 and 0.28 eV), whose searches probably found different products. The other 2 weren't compared. RPBE has no dispersion term, so can put a state that dispersion binds, as it does a large adsorbed molecule, far too high. The methods' agreement is therefore also counted without it. A value “on a cluster” is a hybrid's on the slab, corrected to the named method on a cluster that is cut from it, and so isn't independent of that hybrid's."], "members": [{"member": "HF", "note": "Its own record lists a doubt.", "r²SCAN+rVV10": 1.49, "CCSD(T) on a cluster": 1.89, "HSE06-D3(BJ)": 1.72, "rev-vdW-DF2": 1.41, "RPBE": 2.0, "ωB97M-V on a cluster": 1.72}, {"member": "H₂O", "note": "Its own record lists a doubt.", "r²SCAN+rVV10": 1.42, "CCSD(T) on a cluster": 1.67, "HSE06-D3(BJ)": 1.54, "rev-vdW-DF2": 1.35, "RPBE": 2.1, "ωB97M-V on a cluster": 1.56}, {"member": "MeOH", "r²SCAN+rVV10": 2.36, "CCSD(T) on a cluster": 2.39, "HSE06-D3(BJ)": 2.37, "rev-vdW-DF2": 2.2, "RPBE": 3.47, "ωB97M-V on a cluster": 2.33}, {"member": "NH₃", "r²SCAN+rVV10": 1.33, "CCSD(T) on a cluster": 1.41, "HSE06-D3(BJ)": 1.3, "rev-vdW-DF2": 1.25, "RPBE": 2.16, "ωB97M-V on a cluster": 1.32}], "agreement": {"margin": 0.03, "all methods but CCSD(T) on a cluster and RPBE and ωB97M-V on a cluster": {"on_each_member's_sign": {"agree": 4, "disagree": 0}, "on_each_pair's_order": {"agree": 6, "disagree": 0}}, "all methods": {"on_each_member's_sign": {"agree": 4, "disagree": 0}, "on_each_pair's_order": {"agree": 3, "disagree": 3}}, "HSE06-D3(BJ) against r²SCAN+rVV10": {"on_each_member's_sign": {"agree": 4, "disagree": 0}, "on_each_pair's_order": {"agree": 6, "disagree": 0}, "mean_difference": 0.0825, "mean_absolute_difference_as_percent_of_the_mean_size": 5.9, "mean_absolute_difference_in_changes_between_members_as_percent_of_their_mean_size": 28.2}, "rev-vdW-DF2 against r²SCAN+rVV10": {"on_each_member's_sign": {"agree": 4, "disagree": 0}, "on_each_pair's_order": {"agree": 6, "disagree": 0}, "mean_difference": -0.0975, "mean_absolute_difference_as_percent_of_the_mean_size": 5.9, "mean_absolute_difference_in_changes_between_members_as_percent_of_their_mean_size": 8.5}, "CCSD(T) on a cluster against r²SCAN+rVV10": {"on_each_member's_sign": {"agree": 4, "disagree": 0}, "on_each_pair's_order": {"agree": 6, "disagree": 0}, "mean_difference": 0.19, "mean_absolute_difference_as_percent_of_the_mean_size": 11.5, "mean_absolute_difference_in_changes_between_members_as_percent_of_their_mean_size": 40.5}, "RPBE against r²SCAN+rVV10": {"on_each_member's_sign": {"agree": 4, "disagree": 0}, "on_each_pair's_order": {"agree": 3, "disagree": 3}, "mean_difference": 0.783, "mean_absolute_difference_as_percent_of_the_mean_size": 47.4, "mean_absolute_difference_in_changes_between_members_as_percent_of_their_mean_size": 61.7}, "ωB97M-V on a cluster against r²SCAN+rVV10": {"on_each_member's_sign": {"agree": 4, "disagree": 0}, "on_each_pair's_order": {"agree": 6, "disagree": 0}, "mean_difference": 0.0825, "mean_absolute_difference_as_percent_of_the_mean_size": 6.2, "mean_absolute_difference_in_changes_between_members_as_percent_of_their_mean_size": 29.4}}}, {"quantity": "the adsorption energy, in eV", "methods_and_checks": ["Plane-wave PAW DFT on slabs in VASP 6.6.1, with no zero-point terms. A learned potential proposed the structures, r²SCAN+rVV10 converged them, and any other method is a single point on those. Where 17 saddles from the same search were set against experiments, mostly for small molecules on silicon and metals, r²SCAN+rVV10's energy from the gas was off by 0.38 eV on average (70% of their mean size), and too low in 16. Against seven measured activation energies of eliminations from silanes, halodisilanes and germanes in the gas, r²SCAN+rVV10 with zero-point terms was off by 0.18 eV on average (8%), and missed our mark on the changes between like reactions (0.28 eV off, or about 100% of their mean size). On those molecules ωB97M-V (7%) and CCSD(T) (5%) met our marks. The highest step of one atom's removal didn't predict the measured activation energies of eight whole etches of Si and SiO₂, and missed our mark. Three of those, all by halogens or their atoms, had a stage for which no path to a stable product was found, and the other five were off by 0.8 eV on average (about 80%). These checks, and any counts of repeated searches, are from calculations in our DFT code, another code. The quickest 26 of 28 steps that were searched afresh in both codes had the same sort of outcome, though in one a search found only a part of the path. Their r²SCAN+rVV10 barriers and other energies differed by a mean 0.018 eV (under 2%), and by at most 0.05 eV but for two reaction energies (0.13 and 0.28 eV), whose searches probably found different products. The other 2 weren't compared. RPBE has no dispersion term, so can put a state that dispersion binds, as it does a large adsorbed molecule, far too high. The methods' agreement is therefore also counted without it. A value “on a cluster” is a hybrid's on the slab, corrected to the named method on a cluster that is cut from it, and so isn't independent of that hybrid's."], "members": [{"member": "HF", "note": "Its own record lists a doubt.", "r²SCAN+rVV10": -0.21, "CCSD(T) on a cluster": -0.15, "HSE06-D3(BJ)": -0.17, "rev-vdW-DF2": -0.17, "RPBE": -0.01, "ωB97M-V on a cluster": -0.16}, {"member": "H₂O", "note": "Its own record lists a doubt.", "r²SCAN+rVV10": -0.17, "CCSD(T) on a cluster": -0.14, "HSE06-D3(BJ)": -0.15, "rev-vdW-DF2": -0.15, "RPBE": 0.03, "ωB97M-V on a cluster": -0.14}, {"member": "MeOH", "r²SCAN+rVV10": -0.25, "CCSD(T) on a cluster": -0.22, "HSE06-D3(BJ)": -0.23, "rev-vdW-DF2": -0.22, "RPBE": 0.09, "ωB97M-V on a cluster": -0.22}, {"member": "NH₃", "r²SCAN+rVV10": -0.15, "CCSD(T) on a cluster": -0.15, "HSE06-D3(BJ)": -0.15, "rev-vdW-DF2": -0.15, "RPBE": 0.03, "ωB97M-V on a cluster": -0.15}], "agreement": {"margin": 0.03, "all methods but CCSD(T) on a cluster and RPBE and ωB97M-V on a cluster": {"on_each_member's_sign": {"agree": 4, "disagree": 0}, "on_each_pair's_order": {"agree": 3, "disagree": 0, "too_close_to_tell": 3}}, "all methods": {"on_each_member's_sign": {"agree": 0, "disagree": 1, "too_close_to_tell": 3}, "on_each_pair's_order": {"agree": 0, "disagree": 3, "too_close_to_tell": 3}}, "HSE06-D3(BJ) against r²SCAN+rVV10": {"on_each_member's_sign": {"agree": 4, "disagree": 0}, "on_each_pair's_order": {"agree": 3, "disagree": 0, "too_close_to_tell": 3}, "mean_difference": 0.02, "mean_absolute_difference_as_percent_of_the_mean_size": 10.3, "mean_absolute_difference_in_changes_between_members_as_percent_of_their_mean_size": 35.3}, "rev-vdW-DF2 against r²SCAN+rVV10": {"on_each_member's_sign": {"agree": 4, "disagree": 0}, "on_each_pair's_order": {"agree": 3, "disagree": 0, "too_close_to_tell": 3}, "mean_difference": 0.0225, "mean_absolute_difference_as_percent_of_the_mean_size": 11.5, "mean_absolute_difference_in_changes_between_members_as_percent_of_their_mean_size": 38.2}, "CCSD(T) on a cluster against r²SCAN+rVV10": {"on_each_member's_sign": {"agree": 4, "disagree": 0}, "on_each_pair's_order": {"agree": 3, "disagree": 0, "too_close_to_tell": 3}, "mean_difference": 0.03, "mean_absolute_difference_as_percent_of_the_mean_size": 15.4, "mean_absolute_difference_in_changes_between_members_as_percent_of_their_mean_size": 52.9}, "RPBE against r²SCAN+rVV10": {"on_each_member's_sign": {"agree": 0, "disagree": 1, "too_close_to_tell": 3}, "on_each_pair's_order": {"agree": 2, "disagree": 3, "too_close_to_tell": 1}, "mean_difference": 0.23, "mean_absolute_difference_as_percent_of_the_mean_size": 117.9, "mean_absolute_difference_in_changes_between_members_as_percent_of_their_mean_size": 141.2}, "ωB97M-V on a cluster against r²SCAN+rVV10": {"on_each_member's_sign": {"agree": 4, "disagree": 0}, "on_each_pair's_order": {"agree": 3, "disagree": 0, "too_close_to_tell": 3}, "mean_difference": 0.0275, "mean_absolute_difference_as_percent_of_the_mean_size": 14.1, "mean_absolute_difference_in_changes_between_members_as_percent_of_their_mean_size": 44.1}}}, {"quantity": "the reaction energy, in eV", "methods_and_checks": ["Plane-wave PAW DFT on slabs in VASP 6.6.1, with no zero-point terms. A learned potential proposed the structures, r²SCAN+rVV10 converged them, and any other method is a single point on those. Where 17 saddles from the same search were set against experiments, mostly for small molecules on silicon and metals, r²SCAN+rVV10's energy from the gas was off by 0.38 eV on average (70% of their mean size), and too low in 16. Against seven measured activation energies of eliminations from silanes, halodisilanes and germanes in the gas, r²SCAN+rVV10 with zero-point terms was off by 0.18 eV on average (8%), and missed our mark on the changes between like reactions (0.28 eV off, or about 100% of their mean size). On those molecules ωB97M-V (7%) and CCSD(T) (5%) met our marks. The highest step of one atom's removal didn't predict the measured activation energies of eight whole etches of Si and SiO₂, and missed our mark. Three of those, all by halogens or their atoms, had a stage for which no path to a stable product was found, and the other five were off by 0.8 eV on average (about 80%). These checks, and any counts of repeated searches, are from calculations in our DFT code, another code. The quickest 26 of 28 steps that were searched afresh in both codes had the same sort of outcome, though in one a search found only a part of the path. Their r²SCAN+rVV10 barriers and other energies differed by a mean 0.018 eV (under 2%), and by at most 0.05 eV but for two reaction energies (0.13 and 0.28 eV), whose searches probably found different products. The other 2 weren't compared. RPBE has no dispersion term, so can put a state that dispersion binds, as it does a large adsorbed molecule, far too high. The methods' agreement is therefore also counted without it. A value “on a cluster” is a hybrid's on the slab, corrected to the named method on a cluster that is cut from it, and so isn't independent of that hybrid's."], "members": [{"member": "HF", "note": "Its own record lists a doubt.", "r²SCAN+rVV10": -0.2, "CCSD(T) on a cluster": -0.07, "HSE06-D3(BJ)": 0.05, "rev-vdW-DF2": -0.12, "RPBE": -0.5, "ωB97M-V on a cluster": -0.08}, {"member": "H₂O", "note": "Its own record lists a doubt.", "r²SCAN+rVV10": 0.06, "CCSD(T) on a cluster": 0.18, "HSE06-D3(BJ)": 0.27, "rev-vdW-DF2": 0.13, "RPBE": -0.11, "ωB97M-V on a cluster": 0.18}, {"member": "MeOH", "r²SCAN+rVV10": 0.07, "CCSD(T) on a cluster": 0.13, "HSE06-D3(BJ)": 0.24, "rev-vdW-DF2": 0.09, "RPBE": 0.17, "ωB97M-V on a cluster": 0.15}, {"member": "NH₃", "r²SCAN+rVV10": 0.38, "CCSD(T) on a cluster": 0.44, "HSE06-D3(BJ)": 0.5, "rev-vdW-DF2": 0.4, "RPBE": 0.28, "ωB97M-V on a cluster": 0.44}], "agreement": {"margin": 0.03, "all methods but CCSD(T) on a cluster and RPBE and ωB97M-V on a cluster": {"on_each_member's_sign": {"agree": 3, "disagree": 1}, "on_each_pair's_order": {"agree": 5, "disagree": 0, "too_close_to_tell": 1}}, "all methods": {"on_each_member's_sign": {"agree": 2, "disagree": 2}, "on_each_pair's_order": {"agree": 5, "disagree": 1}}, "HSE06-D3(BJ) against r²SCAN+rVV10": {"on_each_member's_sign": {"agree": 3, "disagree": 1}, "on_each_pair's_order": {"agree": 5, "disagree": 0, "too_close_to_tell": 1}, "mean_difference": 0.188, "mean_absolute_difference_as_percent_of_the_mean_size": 105.6, "mean_absolute_difference_in_changes_between_members_as_percent_of_their_mean_size": 24.6}, "rev-vdW-DF2 against r²SCAN+rVV10": {"on_each_member's_sign": {"agree": 4, "disagree": 0}, "on_each_pair's_order": {"agree": 5, "disagree": 0, "too_close_to_tell": 1}, "mean_difference": 0.0475, "mean_absolute_difference_as_percent_of_the_mean_size": 26.8, "mean_absolute_difference_in_changes_between_members_as_percent_of_their_mean_size": 13.1}, "CCSD(T) on a cluster against r²SCAN+rVV10": {"on_each_member's_sign": {"agree": 4, "disagree": 0}, "on_each_pair's_order": {"agree": 5, "disagree": 0, "too_close_to_tell": 1}, "mean_difference": 0.0925, "mean_absolute_difference_as_percent_of_the_mean_size": 52.1, "mean_absolute_difference_in_changes_between_members_as_percent_of_their_mean_size": 15.4}, "RPBE against r²SCAN+rVV10": {"on_each_member's_sign": {"agree": 3, "disagree": 1}, "on_each_pair's_order": {"agree": 5, "disagree": 0, "too_close_to_tell": 1}, "mean_difference": -0.117, "mean_absolute_difference_as_percent_of_the_mean_size": 94.4, "mean_absolute_difference_in_changes_between_members_as_percent_of_their_mean_size": 72.6}, "ωB97M-V on a cluster against r²SCAN+rVV10": {"on_each_member's_sign": {"agree": 4, "disagree": 0}, "on_each_pair's_order": {"agree": 5, "disagree": 0, "too_close_to_tell": 1}, "mean_difference": 0.095, "mean_absolute_difference_as_percent_of_the_mean_size": 53.5, "mean_absolute_difference_in_changes_between_members_as_percent_of_their_mean_size": 12.6}}}]}